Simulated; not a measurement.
{"formula": "PbCrO4", "space_group": "P2_1/c", "property": "relaxed structure and ground state", "method": {"name": "PBEsol", "program": "VASP 6.6.1", "in_general": "The crystal is relaxed with density functional theory in VASP, a plane-wave PAW code, using PBEsol, a GGA functional, with spin. DFT starts from a learned potential's guess (PET-MAD or PET-OMat) where that lies near the starting structure, and from the starting structure too where the guess goes far. A few collinear magnetic orders are tried wherever a moment survives, and the relaxation keeps the starting symmetry unless such an order lowers it. All this is at 0 K, for perfectly ordered crystals, without zero-point energy, spin–orbit coupling, a Hubbard U or long-range dispersion forces. VASP gives the energies, forces and stresses, and our own optimiser moves the atoms and the cell, with the stress corrected for the finite cutoff.", "caveats": ["Spin–orbit coupling, which is left out, may narrow this gap. In our tests on 186 insulators with lead, pooled over methods from PBE and r²SCAN to hybrids and G₀W₀, it took 0.3 eV off the gap in the median, and up to 1.4."]}, "values": {"volume_Å3_per_atom": 14.5, "density_g_per_cm3": 6.17, "formation_energy_eV_per_atom": -1.705, "band_gap_eV": 1.75, "least_direct_gap_eV": 1.82, "magnetic_order": "none"}, "structure": {"cell": {"a": 6.752, "b": 7.418, "c": 8.68, "beta": 126.84}, "sites": [["Pb", "4e", 0.181, 0.1421, 0.2806], ["Cr", "4e", 0.3185, 0.6655, 0.2008], ["O", "4e", 0.1396, 0.6543, 0.6244], ["O", "4e", 0.1909, 0.5096, 0.2504], ["O", "4e", 0.3462, 0.5983, 0.0325], ["O", "4e", 0.3988, 0.2135, 0.1131]], "relaxed_in": "PBEsol", "starting_structure": "a measured one from the Crystallography Open Database", "before_relaxation": {"space_group": "P2_1/c", "cell": {"a": 6.799, "b": 7.438, "c": 8.727, "beta": 127.11}, "sites": [["Pb", "4e", 0.1756, 0.1455, 0.2787], ["Cr", "4e", 0.3192, 0.6636, 0.2011], ["O", "4e", 0.1355, 0.6575, 0.6245], ["O", "4e", 0.1964, 0.5042, 0.2538], ["O", "4e", 0.3437, 0.5999, 0.0295], ["O", "4e", 0.396, 0.2141, 0.1141]]}}, "measured": ["Measured at an unlisted temperature: a = 6.799 Å, b = 7.438 Å, c = 8.727 Å and β = 127.11° (Effenberger and Pertlik, Zeitschrift für Kristallographie, 1986; COD 9015975). The relaxed volume is 1.1% smaller. In the measured cell, the relaxed fractional coordinates put every atom within 0.06 Å of its measured place."], "notes_on_the_results": {"notes": ["Relaxed PbCrO₄: space group P2_1/c, 24 atoms in the primitive cell, 14.50 Å³ per atom, 6.17 g/cm³", "Neighbours: Pb has 8 O at 2.51 to 2.82 Å [1 more O at 3.13 Å]. Cr has 4 O (1 at 1.64, 2 at 1.65 and 1 at 1.66 Å) [CrO₄ tetrahedron, angles 105 to 112°]. O1 has 1 Cr at 1.65 Å and 2 Pb at 2.51 and 2.82 Å. O2 has 1 Cr at 1.65 Å and 2 Pb at 2.56 and 2.74 Å. O3 has 1 Cr at 1.66 Å and 2 Pb at 2.51 and 2.59 Å. O4 has 1 Cr at 1.64 Å and 2 Pb at 2.56 and 2.67 Å. The shortest Pb–Cr distance is 3.29 Å.", "Formation energy: −1.705 eV per atom, from fcc Pb (space group Fm-3m), bcc Cr (space group Im-3m) and O₂ molecules.", "Magnetism: no moments survive from a start with parallel spins.", "Band gap (PBEsol): 1.75 eV, indirect, from a point near k = (0.46, 0, −0.28) to the zone-boundary point k = (0.5, 0, 0). At their nearest, the two edges' k-points lie 0.29 Å⁻¹ apart. The least direct gap is 1.82 eV, at a point near k = (0.48, 0.02, −0.17). Spin–orbit coupling, which is left out, may narrow this gap. In our tests on 186 insulators with lead, pooled over methods from PBE and r²SCAN to hybrids and G₀W₀, it took 0.3 eV off the gap in the median, and up to 1.4. Here k is in the reciprocal axes of the conventional cell."]}, "run_times": {"this_calculation": ["The learned potential PET-OMat, first guess at the structure, which DFT may not use (24 atoms): 9 s on 4 vCPUs (AMD EPYC).", "VASP, PBEsol single point, 2 runs (24 atoms): 1.9 min (16 k-points, spin-polarised, light settings) and 3.5 min (60 k-points) on 32 vCPUs (AMD EPYC).", "The learned potential PET-OMat, finite-difference Hessian to precondition DFT's relaxation (24 atoms): 11 s on 4 vCPUs (Intel Xeon).", "VASP, PBEsol relaxation (24 atoms, 16 k-points, 7 steps): 7.9 min on 32 vCPUs (AMD EPYC).", "VASP, PBEsol single point with band energies (24 atoms, 36 k-points, bands at 163 k-points): 13 min on 32 vCPUs (AMD EPYC).", "Together these used 14 vCPU-hours."]}}